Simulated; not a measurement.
{"formula": "Ti2FeIrSb2", "space_group": "R3m", "property": "magnetic moments under pressure", "method": {"name": "r²SCAN, from cells of slightly less and more volume with the shape and atoms relaxed, at 0 K", "program": "dft", "known_error": "In our tests of r²SCAN on three strongly magnetic metals, the net moment's fall with pressure was within 12% of the measured one in two of them, but three times too small in YFe₂, and in 29 crystals whose d ln m/d ln V was 1 or more, another meta-GGA found no magnetic order in half, and typically differed by a factor of two in the rest."}, "notes": ["The values leave out spin–orbit coupling.", "The remaining notes are on the crystal's structure and ground state.", "r²SCAN puts the magnetic metals Cr, Fe and Co too low in energy beside many of their compounds, so one that has been made can seem unstable, most of all where that element is among its competing phases.", "r²SCAN can give a metal moments that are too large, or that the real one lacks, and can choose the wrong order."], "caution": "The crystal's structure or ground state is in some doubt; see the notes after the results.", "structure": {"cell": {"a": 4.27, "c": 21.162}, "sites": [["Ti", "3a", 0, 0, 0], ["Ti", "3a", 0, 0, 0.4961], ["Fe", "3a", 0, 0, 0.1236], ["Ir", "3a", 0, 0, 0.6242], ["Sb", "3a", 0, 0, 0.2438], ["Sb", "3a", 0, 0, 0.7505]], "relaxed_in": "r²SCAN", "starting_structure": "a calculated one, made by putting other elements into a structure from the Materials Project or the Crystallography Open Database and relaxing it with the learned potential PET-OMat"}, "values": {"log_moment_slope_with_log_volume": 3.28, "hydrostatic_bulk_modulus_GPa": 131}, "ground_state": {"method": "r²SCAN", "program": "dft", "energy_above_hull_meV_per_atom": 34, "magnetic_order": "ferrimagnetic", "kind_of_order_is_decided_in_this_method": false}, "notes_on_the_results": {"notes": ["With 2% less and more volume (steps of 0.02 in ln V), and the shape and atoms relaxed, in the same magnetic order, the pressure changes by +2.75 and −2.50 GPa, which is a bulk modulus of 131 GPa. Each 1% of volume changes a by 0.34% and c by 0.32%.", "The integral of the spin density's size, which is 0.52 μB per atom, changes by −6.54% when squeezed and by +6.60% when stretched, so d ln m/d ln V is 3.28. The net moment changes by −0.005 and +0.004 μB per formula unit.", "The remaining notes are on the crystal's structure and ground state.", "The magnetic order is undecided, since the lowest states are too close to rank with confidence."]}, "run_times": {"this_property": ["r²SCAN relaxation in a fixed cell, 5 runs (6 atoms, 864 k-points, spin-polarised): from 21 s (3 steps) to 40 s (5 steps) on 16 vCPUs (AMD EPYC), summing to 2.4 min."]}}